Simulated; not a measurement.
{"material": "amorphous SiO₂/largely crystalline HfO₂ with an oxide layer of 75% Al and 25% Ca", "family": "dipole layers between amorphous silica and largely crystalline hafnia", "design": {"dopant": "Ca", "codopant": "Al", "share": 75}, "added_cations_1e14_per_cm2": {"Al": 5.44, "Ca": 1.81}, "method": "Learned potentials made this structure. NEP89 quenched the two films, and PET-MAD relaxed them, and then, with every mass set to 25 u, melted the middle of the stack at 5000 K, held it at 3200 K for 4.5 ps, cooled it to 1400 K in 9 ps and then to 100 K, and relaxed it. r²SCAN at 500 eV (PAW, Γ point, dipole correction) then relaxed it for up to 12 steps, towards 0.12 eV/Å. Atoms tagged 0 stayed where the potentials put them, and those tagged 2 moved as one body. The undoped stacks' and crystalline oxides' values were calculated beforehand in the DFT code, with the same PAW files. A threshold shift is the vacuum step of a blank, which is the same stack with a layer of HfO₂, less this stack's.", "check_against_measurements": "This method missed its check: for six elements, differences between mean shifts were 0.32 V off, where 0.25 was allowed and predicting no change gives 0.44. That supports a large change's direction, and not its size. The other quantities are unchecked. Measured with Al alone, in other stacks: +40 mV for each 10¹⁴/cm² (Suarez-Segovia et al., IEEE Electron Device Letters), and +0.12 V for 0.56 nm of its oxide (Zheng et al., IEEE Transactions on Electron Devices, 2022). No measured shift was compared for Ca.", "limits": "There is no silicon channel, gate metal or fixed charge, and the layer was put at the interface by hand. The potentials have no explicit long-range electrostatics. PET-MAD's energies favour large dipoles more than r²SCAN's do, so it probably exaggerates differences between layers. The slab's free faces can set its gap. The melt's height is fixed by an assumed volume for each oxide, which the added thickness mostly repeats.", "note": "This is one small glass. Its step scatters from glass to glass by 0.6 to 1.2 V, depending on the layer, so only the mean of many is a prediction. A state's shares are as the DFT code divides it among the atoms, and another division would give other shares.", "zero_of_the_shifts": "The blank only adds HfO₂ to HfO₂, which should shift nothing, yet its vacuum step lies 0.26 ± 0.05 V from that of the stack with no layer, for an unknown cause. So the zero of these shifts is unsure by about that much, and those from the blank were mostly more negative than the measured ones. This layer's mean shift is negative from the blank and positive from the stack with no layer, so the calculation doesn't show which way it moves a threshold.", "threshold_shift_of_all_cells_V": {"mean": -0.211, "standard_error": 0.076, "cells": 126, "mean_from_the_stack_with_no_layer": 0.06}, "r2SCAN": {"vacuum_step_hafnia_less_silica_eV": -1.367, "slab_gap_eV": 4.418, "highest_filled_state_shares": {"O": 0.95, "Si": 0.0, "Hf": 0.04, "Al": 0.01, "Ca": 0.0}, "lowest_empty_state_shares": {"O": 0.39, "Si": 0.0, "Hf": 0.6, "Al": 0.0, "Ca": 0.0}, "threshold_shift_V": -0.328, "largest_force_left_eV_per_angstrom": 0.11, "dopants": {"Al": {"effective_coordination_number": 3.99, "oxygen_bond_angstrom": 1.784, "share_of_its_oxygens_on_Si": 0.32, "share_of_its_oxygens_on_Hf": 0.64}, "Ca": {"effective_coordination_number": 4.31, "oxygen_bond_angstrom": 2.371, "share_of_its_oxygens_on_Si": 0.4, "share_of_its_oxygens_on_Hf": 0.6}}, "Si_O_Si_bridges": 44, "oxygens_on_one_Si": 8, "O_O_bonds": 0}, "structure_from_the_learned_potentials": {"cell_angstrom": [10.5, 10.5, 29.0], "elements": "O O O O O Si Si O O O O O O O Si O O Si O O O Si Si Si Si O O Si O O O Si O Si O O O O O O O Si O O O Si O Si O O Si Si O O Si O Si O O Si Si O O O Si O Si O O Si O Si O O O O Hf Hf O Hf Hf O O O O O O O O Hf O O Hf Hf O Hf O Hf Hf O O O Hf O Hf Hf O Hf O Hf O O O O Hf O Hf Hf O Hf O Hf O Hf O O O O O O O O O O O O O O O Hf Hf Hf O O Al O O O Al Ca Al O O O Al Ca O Al O O Al O O", "tags": "0001000011000001111000010111010011111001001001101011111011010011100111102112122122111112222121222111112112221121221212221112111222121122212121121111111111111111111", "positions_angstrom": [[8.595, 2.858, 5.431], [7.49, 2.323, 7.741], [4.572, 2.184, 8.026], [4.074, 7.877, 12.056], [8.938, 7.068, 8.683], [7.246, 3.088, 6.332], [4.482, 1.883, 6.436], [7.182, 4.684, 6.615], [8.377, 3.214, 12.344], [2.85, 1.285, 9.527], [0.291, 10.341, 8.096], [3.583, 8.041, 5.979], [9.866, 8.601, 6.39], [5.073, 6.066, 6.543], [10.054, 2.414, 6.033], [10.464, 4.495, 11.708], [2.217, 6.011, 12.305], [3.897, 2.566, 9.472], [3.404, 4.156, 9.81], [5.875, 2.416, 5.752], [7.478, 7.368, 6.581], [3.532, 6.531, 6.583], [8.811, 2.454, 8.663], [4.673, 9.376, 11.818], [6.568, 6.095, 7.118], [8.907, 3.64, 9.711], [1.984, 9.666, 10.641], [4.824, 1.738, 12.188], [2.935, 6.519, 8.104], [3.948, 2.893, 12.854], [10.207, 0.818, 5.695], [3.209, 9.513, 6.567], [6.29, 1.708, 12.963], [10.087, 8.152, 13.066], [0.554, 9.402, 12.864], [7.578, 1.698, 17.484], [8.921, 1.127, 9.536], [2.65, 5.409, 5.77], [6.499, 6.269, 8.739], [5.003, 2.17, 10.629], [4.184, 0.282, 6.191], [2.167, 3.931, 6.311], [1.184, 5.899, 9.927], [8.343, 9.506, 8.208], [10.048, 2.59, 7.643], [7.735, 6.682, 9.741], [8.787, 5.394, 14.066], [9.527, 10.202, 9.105], [8.092, 5.58, 10.895], [0.786, 3.398, 5.607], [3.37, 6.86, 13.121], [0.691, 10.257, 11.459], [9.975, 9.604, 10.527], [4.534, 9.706, 10.237], [0.848, 5.879, 11.507], [2.064, 4.099, 7.945], [3.104, 10.158, 9.58], [4.121, 0.281, 12.503], [1.741, 9.798, 5.971], [8.916, 4.237, 11.186], [8.673, 8.107, 7.414], [3.147, 9.31, 8.169], [10.345, 7.055, 11.912], [6.178, 9.332, 12.398], [7.162, 8.062, 12.3], [3.262, 2.797, 5.906], [2.335, 5.307, 9.016], [7.372, 7.926, 10.688], [6.467, 4.011, 14.081], [7.411, 2.688, 13.577], [8.521, 8.485, 13.111], [0.245, 10.005, 6.506], [3.875, 2.75, 23.502], [5.106, 2.815, 19.946], [4.908, 4.515, 17.813], [1.434, 2.75, 23.563], [8.797, 1.129, 19.391], [2.583, 4.499, 23.137], [9.083, 7.999, 21.548], [0.827, 9.834, 17.909], [10.495, 6.248, 22.038], [9.124, 9.754, 23.498], [2.333, 6.142, 19.687], [2.205, 0.762, 18.25], [6.852, 6.512, 15.863], [1.499, 2.651, 16.257], [9.995, 1.017, 17.535], [9.123, 2.753, 23.501], [6.682, 2.751, 23.556], [2.582, 0.999, 23.136], [6.363, 1.002, 21.737], [5.018, 6.25, 19.861], [7.829, 4.501, 23.13], [3.588, 4.587, 19.44], [1.434, 9.747, 23.561], [10.496, 2.751, 22.032], [9.086, 1.007, 21.545], [1.014, 2.736, 18.3], [3.858, 1.137, 19.388], [7.868, 2.875, 19.757], [3.956, 3.388, 15.439], [8.429, 9.743, 15.936], [2.582, 7.998, 23.138], [7.446, 7.689, 18.134], [2.36, 4.458, 15.87], [5.244, 6.251, 22.028], [6.359, 4.502, 21.739], [7.83, 8.0, 23.13], [4.468, 9.737, 19.795], [6.34, 3.028, 18.344], [3.835, 1.002, 21.551], [1.826, 8.285, 18.65], [6.683, 6.252, 23.554], [3.876, 9.754, 23.508], [8.776, 8.376, 19.55], [3.834, 8.005, 21.551], [3.629, 7.889, 19.403], [7.832, 1.002, 23.128], [1.111, 1.0, 21.747], [10.498, 9.749, 22.032], [9.761, 6.356, 19.802], [0.719, 6.226, 18.249], [2.11, 4.541, 17.861], [5.245, 2.751, 22.029], [4.825, 1.604, 17.726], [10.226, 4.332, 18.466], [10.425, 2.3, 19.931], [1.109, 4.502, 21.751], [1.436, 6.248, 23.569], [3.878, 6.251, 23.505], [10.264, 9.838, 19.845], [6.683, 9.752, 23.556], [4.478, 7.548, 17.667], [2.579, 2.826, 19.619], [9.08, 4.507, 21.546], [3.832, 4.505, 21.548], [9.124, 6.25, 23.51], [9.656, 6.142, 16.613], [1.111, 7.995, 21.749], [8.459, 7.826, 16.414], [5.244, 9.752, 22.033], [5.973, 6.284, 17.786], [7.37, 4.918, 18.544], [6.36, 8.002, 21.739], [7.125, 5.738, 14.268], [1.569, 9.584, 16.086], [6.561, 6.766, 13.008], [0.626, 1.28, 11.857], [8.562, 0.959, 16.243], [3.257, 1.203, 16.096], [8.809, 4.54, 19.584], [7.68, 9.992, 19.602], [1.722, 6.512, 16.375], [0.909, 4.622, 14.52], [4.64, 3.993, 13.971], [0.143, 2.733, 13.37], [0.01, 7.548, 14.562], [1.647, 7.992, 15.406], [9.92, 8.274, 17.811], [2.816, 7.878, 14.199], [10.169, 5.749, 14.994], [4.137, 5.652, 13.909], [8.398, 2.013, 14.697]]}, "structure_after_r2SCAN": {"cell_angstrom": [10.5, 10.5, 29.0], "elements": "O O O O O Si Si O O O O O O O Si O O Si O O O Si Si Si Si O O Si O O O Si O Si O O O O O O O Si O O O Si O Si O O Si Si O O Si O Si O O Si Si O O O Si O Si O O Si O Si O O O O Hf Hf O Hf Hf O O O O O O O O Hf O O Hf Hf O Hf O Hf Hf O O O Hf O Hf Hf O Hf O Hf O O O O Hf O Hf Hf O Hf O Hf O Hf O O O O O O O O O O O O O O O Hf Hf Hf O O Al O O O Al Ca Al O O O Al Ca O Al O O Al O O", "tags": "0001000011000001111000010111010011111001001001101011111011010011100111102112122122111112222121222111112112221121221212221112111222121122212121121111111111111111111", "positions_angstrom": [[8.595, 2.858, 5.431], [7.49, 2.323, 7.741], [4.572, 2.184, 8.026], [3.905, 8.101, 12.158], [8.938, 7.068, 8.683], [7.246, 3.088, 6.332], [4.482, 1.883, 6.436], [7.182, 4.684, 6.615], [8.252, 3.353, 12.402], [2.787, 1.346, 9.462], [0.291, 10.341, 8.096], [3.583, 8.041, 5.979], [9.866, 8.601, 6.39], [5.073, 6.066, 6.543], [10.054, 2.414, 6.033], [10.391, 4.554, 11.745], [2.125, 6.12, 12.404], [3.867, 2.599, 9.444], [3.414, 4.192, 9.793], [5.875, 2.416, 5.752], [7.478, 7.368, 6.581], [3.532, 6.531, 6.583], [8.811, 2.454, 8.663], [4.585, 9.535, 11.82], [6.568, 6.095, 7.118], [8.857, 3.63, 9.745], [1.948, 9.767, 10.626], [4.712, 1.866, 12.174], [2.935, 6.519, 8.104], [3.802, 3.033, 12.765], [10.207, 0.818, 5.695], [3.209, 9.513, 6.567], [6.158, 1.848, 12.954], [10.018, 8.23, 12.975], [0.562, 9.432, 12.842], [7.012, 1.904, 17.451], [8.92, 1.126, 9.526], [2.65, 5.409, 5.77], [6.499, 6.269, 8.739], [4.951, 2.209, 10.608], [4.184, 0.282, 6.191], [2.167, 3.931, 6.311], [1.205, 5.883, 9.965], [8.343, 9.506, 8.208], [10.048, 2.59, 7.643], [7.714, 6.732, 9.733], [8.388, 5.605, 14.088], [9.527, 10.202, 9.105], [8.049, 5.642, 10.889], [0.786, 3.398, 5.607], [3.275, 7.019, 13.193], [0.662, 10.331, 11.466], [9.966, 9.633, 10.537], [4.48, 9.811, 10.231], [0.8, 5.927, 11.532], [2.064, 4.099, 7.945], [3.06, 10.221, 9.546], [4.011, 0.418, 12.508], [1.741, 9.798, 5.971], [8.848, 4.294, 11.196], [8.673, 8.107, 7.414], [3.147, 9.31, 8.169], [10.271, 7.116, 11.833], [6.124, 9.519, 12.295], [7.099, 8.241, 12.201], [3.262, 2.797, 5.906], [2.335, 5.307, 9.016], [7.331, 8.022, 10.604], [6.195, 4.13, 14.097], [7.208, 2.878, 13.6], [8.475, 8.662, 12.973], [0.245, 10.005, 6.506], [3.227, 2.981, 23.506], [4.502, 3.061, 19.931], [4.273, 4.745, 17.75], [0.786, 2.98, 23.567], [8.199, 1.329, 19.396], [1.935, 4.73, 23.141], [8.435, 8.229, 21.552], [0.272, 10.002, 17.864], [9.847, 6.479, 22.042], [8.476, 9.985, 23.502], [1.762, 6.368, 19.657], [1.628, 0.949, 18.271], [6.355, 6.68, 15.834], [1.065, 2.778, 16.278], [9.458, 1.235, 17.551], [8.475, 2.984, 23.505], [6.034, 2.982, 23.559], [1.934, 1.229, 23.14], [5.715, 1.232, 21.741], [4.419, 6.457, 19.847], [7.181, 4.731, 23.134], [2.993, 4.795, 19.449], [0.786, 9.978, 23.565], [9.848, 2.981, 22.036], [8.438, 1.238, 21.549], [0.431, 2.904, 18.331], [3.261, 1.353, 19.405], [7.249, 3.081, 19.743], [3.499, 3.545, 15.34], [7.959, 9.928, 15.963], [1.934, 8.228, 23.142], [6.896, 7.868, 18.114], [1.934, 4.576, 15.963], [4.597, 6.482, 22.032], [5.711, 4.732, 21.742], [7.182, 8.231, 23.134], [3.898, 9.967, 19.837], [5.754, 3.236, 18.323], [3.187, 1.232, 21.555], [1.287, 8.563, 18.706], [6.035, 6.482, 23.558], [3.228, 9.984, 23.512], [8.196, 8.594, 19.545], [3.186, 8.236, 21.555], [3.08, 8.117, 19.401], [7.184, 1.232, 23.132], [0.463, 1.231, 21.751], [9.85, 9.979, 22.036], [9.164, 6.557, 19.815], [0.14, 6.392, 18.248], [1.499, 4.677, 17.92], [4.597, 2.981, 22.033], [4.245, 1.807, 17.743], [9.618, 4.534, 18.455], [9.803, 2.536, 19.943], [0.461, 4.732, 21.755], [0.788, 6.479, 23.573], [3.23, 6.482, 23.509], [9.655, 10.069, 19.834], [6.036, 9.982, 23.56], [3.961, 7.835, 17.658], [1.976, 3.017, 19.664], [8.432, 4.738, 21.55], [3.184, 4.736, 21.552], [8.476, 6.481, 23.514], [9.219, 6.388, 16.553], [0.463, 8.226, 21.753], [7.933, 8.0, 16.419], [4.596, 9.982, 22.036], [5.393, 6.5, 17.728], [6.758, 5.132, 18.54], [5.713, 8.233, 21.743], [6.704, 5.923, 14.223], [1.143, 9.698, 16.093], [6.419, 7.004, 12.919], [0.545, 1.341, 11.914], [8.079, 1.155, 16.271], [2.78, 1.299, 16.102], [8.204, 4.746, 19.579], [7.079, 10.199, 19.576], [1.329, 6.654, 16.47], [0.543, 4.772, 14.573], [4.358, 4.122, 13.952], [-0.048, 2.774, 13.453], [-0.131, 7.611, 14.464], [1.384, 8.092, 15.441], [9.375, 8.451, 17.835], [2.696, 7.896, 14.385], [9.793, 5.932, 14.963], [4.207, 5.842, 13.825], [8.138, 2.202, 14.758]]}, "run_times": ["melt and quench of 2 cells with the learned potential PET-MAD, 64 runs (163 atoms): 1,989 to 5,285 s each on 4 vCPUs (AMD EPYC, Intel Xeon).", "r²SCAN relaxation, 127 runs (163 atoms): 100 to 832 s each on 16 vCPUs (AMD EPYC, Intel Xeon).", "HSE06 single point, 4 runs (163 atoms): 403 to 799 s each on 16 vCPUs (AMD EPYC, Intel Xeon)."]}